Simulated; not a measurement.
{"formula": "SrYb(OH)2Br2", "space_group": "P3m1", "property": "refractive index and optical absorption", "method": {"name": "r²SCAN with spin–orbit coupling, by independent particles, with the shift that would give HSE06's gap without the coupling, and without excitons, local fields or phonons", "program": "dft"}, "notes": ["Optical spectrum by independent particles, in the DFT code with r²SCAN and spin–orbit coupling, on the structure that r²SCAN relaxed, without excitons, local fields or phonons. Each transition is smeared by 0.1 eV, which limits how well an onset is placed.", "The remaining notes are on the crystal's structure and ground state.", "r²SCAN binds trivalent Yb too weakly, by about 0.6 eV for each Yb atom beyond its usual error, and divalent YbCl₂ by 0.4, in our tests against measurement.", "r²SCAN puts ytterbium's filled 4f states too high, so the real gap may be much wider than r²SCAN's.", "With spin–orbit coupling a gap in r²SCAN is usually too narrow, so it needn't be nearer the real one than the gap without."], "caution": "Some of these results are doubtful; see the notes after them.", "structure": {"cell": {"a": 4.064, "c": 10.445}, "sites": [["Sr", "1a", 0, 0, 0], ["Yb", "1b", "1/3", "2/3", 0.4989], ["O", "1c", "2/3", "1/3", 0.4445], ["O", "1c", "2/3", "1/3", 0.9341], ["H", "1c", "2/3", "1/3", 0.3519], ["H", "1c", "2/3", "1/3", 0.8415], ["Br", "1a", 0, 0, 0.6848], ["Br", "1b", "1/3", "2/3", 0.2018]], "relaxed_in": "r²SCAN", "starting_structure": "a calculated one from the Open Quantum Materials Database"}, "values": {"refractive_index_at_589_nm": null, "onset_of_direct_absorption_at_1_per_μm_eV": null}, "ground_state": {"method": "r²SCAN", "program": "dft", "energy_above_hull_meV_per_atom": 69, "magnetic_order": "none"}, "notes_on_the_results": {"notes": ["Since the unshifted direct gap with the coupling is so narrow, none of the figures in these notes is given as a value.", "Every transition is moved up by 1.94 eV, which without the coupling would make the least direct gap 2.30 eV, as in HSE06. The coupling narrows r²SCAN's least direct gap by 0.31 eV, to 0.06 eV, which the shift makes 2.00 eV. It narrows r²SCAN's band gap by 0.29 eV, and the same change turns the 2.24 eV in HSE06 into 1.95 eV.", "Averaged over polarisations, absorption reaches 1 per μm (10⁴ cm⁻¹) at 2.00 eV, which is 0.05 eV above the band gap of 1.95 eV, and 10 per μm at 2.18 eV. At 589 nm (2.10 eV) it is 6.0 per μm.", "Up to 9 eV, the mean ε₂, smoothed by 0.1 eV, has peaks of 2.7 at 2.3 eV, 1.6 at 3.4 eV, 0.85 at 4.9 eV and 0.50 at 6.3 eV.", "With the ions held, the mean permittivity is 3.61 in the static limit, for a long-wave index of 1.90 and a birefringence of 0.027. At 589 nm the mean refractive index is 2.34 (2.29 across c and 2.42 along c), with a birefringence of 0.132. That photon's energy lies above the direct gap, so the index there is the real part of a complex one, and can change fast with the wavelength. The mean index doesn't rise from 656 nm to 486, where it is 2.20 and 1.59, so it has no Abbe number.", "Sunlight (AM1.5G) offers 15.8 mA/cm² above the band gap of 1.95 eV, of which a film 500 nm thick on a mirror, with no reflection at its front, absorbs 14.6. With only the radiative loss of a perfect absorber with that gap, the film's efficiency would be 22.1%.", "Without the coupling, by the same functional and shift, absorption would reach 1 per μm at 2.44 eV, which is 0.20 eV above its band gap of 2.24 eV; the index at 589 nm would be 1.86; the film's efficiency would be 12.1%.", "The shift exceeds the unshifted direct gap with the coupling, so the strength of the absorption near the edge is uncertain. The coupling could be strong enough here to have inverted the bands, which this crystal's symmetry wouldn't show. If it has, this isn't an ordinary insulator's spectrum. With the coupling the unshifted direct gap is under 0.15 eV. In this sum one k-point at so narrow a gap stands for its whole cell of the mesh, or is missed, so the absorption near the edge and the permittivity can be out several times over. r²SCAN misplaces the f levels of Yb, so the transitions from or to them are unreliable.", "The remaining notes are on the crystal's structure and ground state.", "Spin–orbit coupling takes the ground state's density of states at the Fermi level from 0.00 to 0.91 per eV per atom."], "on_the_method": {"known_error": "Our tests don't cover a spectrum that fails its checks."}}, "run_times": {"this_property": ["HSE06 single point with band energies (8 atoms, 144 k-points, bands at 3 k-points): 98 s on 16 vCPUs (Intel Xeon).", "r²SCAN+SOC single point with band energies (8 atoms, 144 k-points, with a search for the band edges over many further k-points): 12 s on 16 vCPUs (Intel Xeon).", "r²SCAN+SOC ground state and band symmetries (8 atoms, 144 k-points): 41 s on 16 vCPUs (Intel Xeon).", "r²SCAN+SOC single point with independent-particle optics (8 atoms, 243 k-points, 15,552-point k-mesh for the optics, 80 empty bands): 27 min on 32 vCPUs (Intel Xeon).", "r²SCAN single point with independent-particle optics (8 atoms, 243 k-points, 15,552-point k-mesh for the optics, 71 bands): 83 s on 16 vCPUs (Intel Xeon).", "r²SCAN single point with independent-particle optics (8 atoms, 243 k-points, 71 bands, k·p interpolation between the k-points): 53 s on 4 vCPUs (Intel Xeon).", "Together these used 16 vCPU-hours."]}}